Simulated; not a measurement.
{"formula": "Pd3S", "space_group": "Cmcm", "property": "electric field gradients and quadrupole couplings", "method": {"name": "r²SCAN", "program": "dft", "known_error": "In our tests on 74 crystals, 83 quadrupole couplings of various elements lay typically 10% from the measured ones, and within 25% four times in five, though small ones can be far off."}, "notes": ["The gradients are for atoms at rest. Vzz is the tensor's principal value of largest size. A coupling is the size of eQVzz/h, for the isotope's tabulated quadrupole moment Q (Stone, IAEA, INDC(NDS)-0833, 2021). A site's number counts its element's sites in the structure's order."], "caution": "Some of these results are doubtful; see the notes after them.", "values": {"sites": {"Pd1": {"Vzz_1e21_V_per_m2": null}, "Pd2": {"Vzz_1e21_V_per_m2": null}, "S": {"Vzz_1e21_V_per_m2": 3.94, "asymmetry": 0.82, "Vzz_axis": "along a", "isotope": "33S", "quadrupole_coupling_size_MHz": 6.61, "highest_NQR_line_MHz": 3.65}}}, "structure": {"cell": {"a": 7.357, "b": 5.352, "c": 6.411}, "sites": [["Pd", "4a", 0, 0, 0], ["Pd", "8g", 0.1942, 0.3452, 0.25], ["S", "4c", 0, 0.6919, 0.25]], "relaxed_in": "r²SCAN", "starting_structure": "a calculated one from the Materials Project"}, "ground_state": {"method": "r²SCAN", "program": "dft", "energy_above_hull_meV_per_atom": 0, "magnetic_order": "none"}, "notes_on_the_results": {"notes": ["In 10²¹ V/m², Vzz comes out as +5.48 (asymmetry 0.19) at Pd1 and +3.86 (asymmetry 0.32) at Pd2. That isn't given as a value, since it's what is left of large parts that cancel, on which our codes have disagreed.", "By Löwdin's projections, S's p orbital along the axis of Vzz holds 1.41 electrons, and the two across it 1.48 each on average. These counts move charge from anions to cations, so they compare only between sites with like neighbours, and to about 0.03 electron. So small an imbalance says little about the gradient.", "Where the asymmetry is near 1, Vzz's sign and axis say little."]}, "run_times": {"this_property": ["r²SCAN single point with electric field gradients, 2 runs (8 atoms): 6 s (1,440 k-points) and 20 s (3,240 k-points) on 16 vCPUs.", "r²SCAN single point (8 atoms, 648 k-points): 18 s on 4 vCPUs (AMD EPYC).", "Together these used 8.1 vCPU-minutes."]}}